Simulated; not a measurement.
{"formula": "Pb2Ti3O8", "space_group": "C2/m", "property": "phonon spectrum", "method": {"name": "harmonic phonons by finite displacements in r²SCAN+rVV10", "program": "The DFT code for the forces and phonopy 4.13 for the interpolation, with our own scripts for the force constants and sums", "known_error": "In our tests of r²SCAN on insulators without moments, the highest optical frequency at Γ, without any longitudinal shift, was typically 1.3% from the measured one (91 crystals) and the entropy at 298 K 1.2% (62), with nine in ten within about 6 and 4%, but one soft polar mode was 30% too low."}, "notes": ["The force constants are from frozen waves at 6 distinct wavevectors, on a superlattice that is at least 10 Å across.", "The LO–TO splitting is from Born charges and ε∞ found by perturbation theory with r²SCAN.", "The optical frequencies at Γ are without the shift of the longitudinal modes.", "The sums over the modes are given whether or not the crystal survives to each temperature, and leave out anharmonicity and thermal expansion.", "An instability between the calculated wavevectors could be missed, as could a weak one to a uniform strain.", "The Debye temperature is that of a Debye spectrum with the same mean frequency, and can lie far from the usual one, which rests on the sound waves.", "Wavevectors q are in the reciprocal axes of the conventional cell.", "The vibrations are calculated without spin–orbit coupling, which can shift them with such heavy atoms.", "The remaining notes are on the crystal's structure and ground state.", "The gap in r²SCAN+rVV10 is typically 20 to 30% too narrow, by our tests."], "caution": "Some of these results are doubtful; see the notes after them.", "values": {"has_imaginary_modes": false, "highest_frequency_cm-1": 713, "optical_frequencies_at_gamma_cm-1": [76, 81, 91, 92, 95, 113, 120, 142, 158, 159, 219, 253, 269, 288, 292, 303, 316, 348, 352, 393, 409, 415, 421, 426, 426, 450, 482, 489, 503, 511, 553, 554, 598, 634, 660, 684], "highest_longitudinal_frequency_at_gamma_cm-1": 713, "frequencies_at_zone_boundary_cm-1": {"q = (1/2, 1/2, 0)": [30, 49, 60, 72, 76, 85, 90, 96, 124, 132, 211, 222, 232, 233, 245, 258, 280, 303, 320, 345, 356, 367, 401, 412, 425, 428, 431, 446, 476, 483, 489, 515, 528, 561, 606, 617, 650, 658, 694], "q = (1, 0, 1/2)": [36, 55, 74, 74, 80, 81, 85, 94, 104, 131, 140, 195, 202, 209, 240, 249, 287, 298, 324, 342, 346, 347, 377, 396, 410, 411, 456, 461, 489, 492, 499, 516, 523, 527, 599, 622, 640, 695, 701], "q = (1, 0, 0)": [47, 47, 57, 72, 74, 88, 98, 103, 128, 145, 153, 156, 163, 218, 245, 252, 268, 282, 304, 330, 344, 373, 393, 422, 425, 426, 427, 435, 448, 463, 482, 531, 534, 552, 563, 635, 663, 687, 709], "q = (1/2, 1/2, 1/2)": [54, 64, 66, 73, 81, 89, 90, 116, 139, 168, 170, 190, 222, 273, 281, 285, 291, 306, 321, 340, 345, 346, 360, 360, 406, 414, 437, 447, 474, 475, 501, 513, 531, 546, 603, 607, 656, 693, 694], "q = (0, 0, 1/2)": [58, 64, 68, 74, 77, 89, 93, 99, 103, 139, 145, 211, 219, 221, 231, 248, 286, 288, 321, 336, 344, 360, 385, 407, 410, 417, 459, 460, 482, 499, 517, 524, 538, 543, 590, 612, 643, 681, 697]}, "dispersion_cm-1": {"(ζ, 0, 0)": {"ζ = 0": [0, 0, 0, 76, 81, 92, 94, 95, 113, 141, 158, 159, 192, 222, 253, 269, 288, 292, 303, 324, 348, 352, 393, 409, 415, 421, 426, 426, 455, 489, 492, 503, 511, 553, 591, 634, 660, 684, 712], "ζ = 1/2*": [24, 33, 46, 77, 82, 89, 96, 99, 108, 144, 157, 161, 177, 220, 249, 268, 270, 287, 303, 326, 349, 361, 392, 413, 422, 425, 428, 431, 450, 473, 486, 511, 526, 559, 577, 635, 662, 685, 711], "ζ = 1": [47, 47, 57, 72, 74, 88, 98, 103, 128, 145, 153, 156, 163, 218, 245, 252, 268, 282, 304, 330, 344, 373, 393, 422, 425, 426, 427, 435, 448, 463, 482, 531, 534, 552, 563, 635, 663, 687, 709]}, "(0, ζ, 0)": {"ζ = 0": [0, 0, 0, 76, 81, 91, 92, 105, 113, 120, 142, 158, 219, 248, 253, 273, 288, 292, 316, 348, 352, 393, 409, 415, 421, 421, 426, 450, 457, 482, 503, 511, 553, 554, 598, 624, 660, 684, 689], "ζ = 1/2": [14, 58, 62, 71, 76, 81, 90, 98, 122, 131, 214, 221, 231, 232, 247, 258, 280, 300, 330, 339, 355, 362, 401, 412, 425, 431, 431, 446, 477, 486, 493, 502, 539, 557, 604, 617, 650, 659, 696], "ζ = 1": [47, 47, 57, 72, 74, 88, 98, 103, 128, 145, 153, 156, 163, 218, 245, 252, 268, 282, 304, 330, 344, 373, 393, 422, 425, 426, 427, 435, 448, 463, 482, 531, 534, 552, 563, 635, 663, 687, 709]}, "(0, 0, ζ)": {"ζ = 0": [0, 0, 0, 76, 81, 92, 95, 96, 113, 120, 151, 158, 159, 253, 269, 286, 292, 294, 303, 348, 352, 393, 395, 409, 421, 421, 426, 426, 470, 489, 503, 511, 550, 553, 598, 634, 660, 684, 702], "ζ = 1/4*": [40, 44, 68, 72, 80, 83, 92, 108, 116, 145, 163, 170, 174, 207, 246, 256, 290, 311, 315, 351, 356, 372, 387, 392, 421, 427, 438, 441, 470, 498, 507, 514, 540, 562, 585, 640, 648, 681, 699], "ζ = 1/2": [58, 64, 68, 74, 77, 89, 93, 99, 103, 139, 145, 211, 219, 221, 231, 248, 286, 288, 321, 336, 344, 360, 385, 407, 410, 417, 459, 460, 482, 499, 517, 524, 538, 543, 590, 612, 643, 681, 697]}}, "density_of_states": {"bin_width_cm-1": 40, "percent_of_modes": [2, 11, 8, 6, 4, 5, 6, 6, 6, 6, 9, 6, 7, 5, 2, 3, 4, 4]}, "mean_frequency_cm-1": 332, "mean_frequency_by_element_cm-1": {"Pb": 83, "Ti": 282, "O": 413}, "debye_temperature_of_the_mean_frequency_K": 637, "widest_gap_cm-1": 0, "zero_point_energy_meV_per_atom": 61.7, "vibrational_free_energy_meV_per_atom": {"50 K": 61, "100 K": 59, "200 K": 47, "298 K": 28, "600 K": -68, "1000 K": -251}, "vibrational_entropy_J_per_K_mol_atoms": {"50 K": 2.6, "100 K": 6.9, "200 K": 15.3, "298 K": 22.4, "600 K": 37.6, "1000 K": 49.8}, "isochoric_heat_capacity_J_per_K_mol_atoms": {"50 K": 4.3, "100 K": 8.7, "200 K": 15.7, "298 K": 19.6, "600 K": 23.3, "1000 K": 24.3}, "isochoric_specific_heat_at_298_K_J_per_g_K": 0.371, "mean_on_site_force_constant_N_per_m": {"Pb": 120, "Ti": 305, "O": 185}, "rms_displacement_along_one_axis_at_298_K_Å": null, "rms_displacement_along_one_axis_at_0_K_Å": null, "rms_displacement_by_axis_at_298_K_Å": null}, "structure": {"cell": {"a": 12.214, "b": 5.999, "c": 5.133, "beta": 109.71}, "sites": [["Pb", "4i", 0.2933, 0, 0.8368], ["Ti", "2a", 0, 0, 0], ["Ti", "4h", 0, 0.2591, 0.5], ["O", "4i", 0.0874, 0, 0.3974], ["O", "4i", 0.4022, 0, 0.5365], ["O", "8j", 0.0905, 0.2273, 0.8908]], "relaxed_in": "r²SCAN+rVV10", "starting_structure": "a calculated one, made by putting other elements into a structure from the Materials Project or the Crystallography Open Database and relaxing it with the learned potential PET-OMat"}, "ground_state": {"method": "r²SCAN+rVV10", "program": "dft", "energy_above_hull_meV_per_atom": 39, "magnetic_order": "none"}, "notes_on_the_results": {"notes": ["No mode is imaginary at the wavevectors that were calculated. Between them the interpolation dips to 21i cm⁻¹ in a few modes, which is probably its own error. Calculated directly at q = (0, 1/2, 0), where it gave 21i, the lowest mode is 14 cm⁻¹.", "The zone's boundary is listed only where a wave doubles the cell. The softest mode there has 44% of its kinetic energy on Pb, 40% on Ti and 16% on O. Ti moves furthest.", "The spectrum has no gap wider than 6 cm⁻¹.", "The displacements are unsettled and may be far off, and the sums at 50 to 200 K are less sure than the rest, since they rest on the longest waves, which the interpolation makes too soft.", "The dispersion's lines are in the reciprocal axes of the conventional cell, and run from Γ up to the wave that doubles the primitive cell. A point with * is interpolated, which is least sure for the lowest branches, and can make a real mode imaginary. At ζ = 0 the longitudinal modes have their shift for that direction. Here the interpolation may well make the lowest modes too soft."]}, "run_times": {"this_property": ["r²SCAN+rVV10 single point, 117 runs: from 11 s (13 atoms, 192 k-points) to 69 s (52 atoms, 40 k-points) on 16 vCPUs (AMD EPYC), summing to 59 min.", "r²SCAN+rVV10 single point (13 atoms, 160 k-points): 22 s on 4 vCPUs (AMD EPYC).", "r²SCAN DFPT permittivity and Born charges with their ground state (13 atoms, 84 k-points, further k-points of its own for the field's response): 13 s on 16 vCPUs (AMD EPYC).", "phonopy, phonon spectrum and thermal properties from given force constants (13 atoms): 17 s on 4 vCPUs (Intel Xeon).", "phonopy, phonon density of states from given force constants (13 atoms): 7 s on 4 vCPUs (Intel Xeon).", "phonopy, phonon dispersion from given force constants (13 atoms): 1 s on 4 vCPUs (Intel Xeon).", "Together these used 16 vCPU-hours."]}}